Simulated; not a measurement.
{"formula": "Bi7Ta3O18", "space_group": "P1", "property": "point defect", "of": {"defect": "interstitial H"}, "method": {"name": "DD-RSH-CAM supercell at one k-point, with the atoms held where r²SCAN left them after a search in PBEsol, and corrected for its size", "program": "VASP 6.6.1, with our DFT code for the band gap and the permittivities, and pydefect 0.10.1 for the correction", "known_error": "Hydrogen's levels were 0.13 eV from measured ones on average in eight semiconductors, though in wide gaps it came out deep where a shallow state is also seen."}, "notes": ["Charges from +1 to −1 were calculated, in a supercell of 112 atoms whose images lie 10.1 Å apart. There, at one mean-value k-point, away from Γ, VASP relaxed twelve defect structures with PBEsol, and then, with r²SCAN, the best at each charge that the defect held. A relaxation stops, often at its first step in the second functional, once it is predicted to gain under 4 meV more in the first or 8 meV in the second, and that gain is counted. One that runs out of steps may have up to 50 meV left. The size correction (after Kumagai and Oba) uses a static permittivity of 36 to 100 by axis.", "Only its likeliest places were calculated, so a lower one may have been missed. Only the nearest neighbours are listed, so longer bonds may be left out.", "The remaining notes are on the crystal's structure and ground state.", "With spin–orbit coupling a gap in r²SCAN is usually too narrow, so it needn't be nearer the real one than the gap without."], "caution": "The crystal's structure or ground state is in some doubt; see the notes after the results.", "structure": {"cell": {"a": 6.655, "b": 7.613, "c": 16.687, "alpha": 103.15, "beta": 94.23, "gamma": 90.06}, "sites": [["Bi", "1a", 0, 0, 0], ["Bi", "1a", 0.0025, 0.4811, 0.9764], ["Bi", "1a", 0.132, 0.0336, 0.5845], ["Bi", "1a", 0.1297, 0.5413, 0.6197], ["Bi", "1a", 0.2998, 0.9045, 0.7992], ["Bi", "1a", 0.3573, 0.3889, 0.7959], ["Bi", "1a", 0.4681, 0.7556, 0.016], ["Bi", "1a", 0.4751, 0.2534, 0.0173], ["Bi", "1a", 0.6162, 0.8046, 0.616], ["Bi", "1a", 0.6292, 0.2927, 0.5884], ["Bi", "1a", 0.669, 0.0984, 0.2009], ["Bi", "1a", 0.7206, 0.5939, 0.1897], ["Bi", "1a", 0.9013, 0.7033, 0.4116], ["Bi", "1a", 0.9587, 0.2159, 0.4048], ["Ta", "1a", 0.1915, 0.8427, 0.188], ["Ta", "1a", 0.1952, 0.341, 0.1902], ["Ta", "1a", 0.418, 0.4611, 0.4167], ["Ta", "1a", 0.4237, 0.9566, 0.4119], ["Ta", "1a", 0.828, 0.6462, 0.7936], ["Ta", "1a", 0.8334, 0.1417, 0.7908], ["O", "1a", 0.1228, 0.579, 0.7598], ["O", "1a", 0.1276, 0.1781, 0.7781], ["O", "1a", 0.1179, 0.505, 0.434], ["O", "1a", 0.1239, 0.9272, 0.4443], ["O", "1a", 0.1348, 0.5978, 0.2007], ["O", "1a", 0.1625, 0.3143, 0.0606], ["O", "1a", 0.1655, 0.739, 0.0616], ["O", "1a", 0.2421, 0.0777, 0.1605], ["O", "1a", 0.2882, 0.8222, 0.6656], ["O", "1a", 0.303, 0.9275, 0.2993], ["O", "1a", 0.3086, 0.9812, 0.9652], ["O", "1a", 0.3179, 0.3677, 0.2978], ["O", "1a", 0.316, 0.4717, 0.9347], ["O", "1a", 0.333, 0.3243, 0.6473], ["O", "1a", 0.3575, 0.2192, 0.4375], ["O", "1a", 0.4568, 0.9779, 0.5372], ["O", "1a", 0.4601, 0.563, 0.5369], ["O", "1a", 0.4711, 0.6983, 0.3952], ["O", "1a", 0.4912, 0.3664, 0.156], ["O", "1a", 0.4913, 0.7872, 0.1577], ["O", "1a", 0.5472, 0.1005, 0.8026], ["O", "1a", 0.553, 0.7032, 0.8035], ["O", "1a", 0.6449, 0.0378, 0.0725], ["O", "1a", 0.6947, 0.0068, 0.4012], ["O", "1a", 0.6992, 0.4034, 0.4058], ["O", "1a", 0.7378, 0.5294, 0.0644], ["O", "1a", 0.7766, 0.5397, 0.6687], ["O", "1a", 0.7744, 0.1382, 0.6723], ["O", "1a", 0.798, 0.41, 0.8208], ["O", "1a", 0.8812, 0.7813, 0.5385], ["O", "1a", 0.8872, 0.8817, 0.764], ["O", "1a", 0.9038, 0.1604, 0.912], ["O", "1a", 0.9113, 0.8939, 0.197], ["O", "1a", 0.9153, 0.2987, 0.2016], ["O", "1a", 0.9311, 0.7474, 0.9066], ["O", "1a", 0.9693, 0.2572, 0.533]], "relaxed_in": "r²SCAN", "starting_structure": "a measured one from the Crystallography Open Database"}, "values": {"host_band_gap_eV": 4.21, "stable_charges": [1, -1], "transition_levels": [{"charges": "+1/-1", "above_valence_band_eV": 3.4, "below_conduction_band_eV": 0.81}]}, "ground_state": {"method": "r²SCAN", "program": "our DFT code", "energy_above_hull_meV_per_atom": 3, "magnetic_order": "none"}, "notes_on_the_results": {"notes": ["VASP then ran DD-RSH-CAM on four of the defect's structures and on the perfect cell, with the atoms held. Those are the states that were stable in r²SCAN or might become so, and the hybrid hasn't tested any other charge. The valence-band top is the perfect cell's highest level, moved by r²SCAN's step from its k-point to the true top, and the gap of 4.2 eV is DD-RSH-CAM's by our DFT code. These values leave out spin–orbit coupling, which narrows the ground state's gap by 0.33 eV. DD-RSH-CAM's share of exact exchange falls from 100% at short range to 18% at long range, which is the inverse of the crystal's electronic permittivity, and is half way between at 0.4 Å. Where a band edge is made of d levels whose shell isn't full, DD-RSH-CAM's gap can be far too wide: by 1 to 3 eV in the monoxides from MnO to NiO (Liu et al., 2020, J. Phys.: Condens. Matter 32, 015502). In our tests it is 0.7 eV too wide in TiO₂, whose shell is empty, and in LiCoO₂, whose cobalt has no moment, it is 6.5 eV where HSE06 gives 4.2.", "As the Fermi level rises through the gap, the defect's charge goes from +1 to −1. (+1/−1) lies 3.40 eV above the valence-band top and 0.81 eV below the conduction-band bottom. It takes more than one electron at once (negative U), and there the charge 0 lies 0.50 eV higher.", "Counting from the valence-band top, the study from r²SCAN's energies, in HSE06's gap of 3.7 eV, has (+1/−1) at 2.73 eV. That puts (+1/−1) 0.94 eV below HSE06's conduction-band bottom.", "At a charge of +1, it has 1 O at 0.97 Å. At a charge of −1, it has 1 Bi at 1.86 Å and 1 O at 2.22 Å.", "The remaining notes are on the crystal's structure and ground state.", "The ground state's band edges weren't searched for again with spin–orbit coupling, so its gap with that may be too wide.", "Without spin–orbit coupling, a wide gap in r²SCAN of an oxide of Bi is typically within about 10% of the measured edge of absorption."]}, "run_times": {"this_property": ["Our DFT code, r²SCAN DFPT permittivity and Born charges with their ground state (56 atoms, 12 k-points, further k-points of its own for the field's response): 2.6 min on 16 vCPUs (AMD EPYC).", "Our DFT code, RPA@r²SCAN dielectric matrix at one q-point with its ground state (56 atoms, 2 k-points, 3,425 empty bands, 100 eV screening cutoff): 6.8 min on 16 vCPUs (AMD EPYC).", "Our DFT code, DD-RSH-CAM single point (56 atoms, 9 k-points): 6.6 min on 32 vCPUs (AMD EPYC).", "Our DFT code, DD-RSH-CAM's screened stand-in single point with band energies (56 atoms, 9 k-points, bands at 3 k-points): 9.2 min on 32 vCPUs (AMD EPYC).", "Our DFT code, r²SCAN single point (56 atoms, 12 k-points): 28 s on 16 vCPUs (AMD EPYC).", "Our DFT code, HSE06 single point with band energies (56 atoms, 9 k-points, bands at 3 k-points): 6.4 min on 32 vCPUs (AMD EPYC).", "Our DFT code, r²SCAN single point with band energies (56 atoms, 32 k-points, bands at 4 k-points): 45 s on 16 vCPUs (AMD EPYC).", "Our DFT code, r²SCAN DFPT Γ-point phonons, permittivity and Born charges with their ground state (56 atoms, 12 k-points, further k-points of its own for the field's response): 12 min on 16 vCPUs (AMD EPYC).", "pydefect, finite-size charge corrections, 21 runs: 2 to 7 s each on 4 vCPUs, summing to 69 s.", "Its runs, timed or not, include those on the perfect crystal, and the semilocal search for the defect's structures."]}}